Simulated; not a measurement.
{"formula": "K3In(IO3)6", "space_group": "P-1", "property": "Bader charges", "method": {"name": "r²SCAN, with Bader's analysis of the density", "program": "our DFT code", "known_error": "In our tests on over 100 crystals, our DFT code's and VASP's mean charges of an element differed by 0.01 e in the median, and by about 0.3 e at most, in perchlorates, where our DFT code's match a calculation with all the electrons."}, "notes": ["Sites are numbered by element in the order of the structure's list, and are given only where an element's atoms differ by 0.05 e or more.", "A Bader charge is not an oxidation state: in a salt it's usually smaller, and in an alloy it also counts how the atoms share the space.", "Our own script averages the atoms' charges, and gives any maximum of the density on a bond between two like atoms of a non-metal or metalloid to those atoms.", "The values leave out spin–orbit coupling.", "The remaining notes are on the crystal's structure and ground state.", "The gap in r²SCAN is typically 20 to 30% too narrow, by our tests."], "structure": {"cell": {"a": 6.938, "b": 7.066, "c": 10.648, "alpha": 98, "beta": 108.84, "gamma": 102.73}, "sites": [["K", "1a", 0, 0, 0], ["K", "2i", 0.3717, 0.0371, 0.7919], ["In", "1g", 0, 0.5, 0.5], ["I", "2i", 0.1382, 0.5592, 0.8798], ["I", "2i", 0.2171, 0.9673, 0.3977], ["I", "2i", 0.4386, 0.4652, 0.3056], ["O", "2i", 0.0049, 0.8559, 0.2347], ["O", "2i", 0.0555, 0.6159, 0.7097], ["O", "2i", 0.1109, 0.421, 0.0997], ["O", "2i", 0.115, 0.8189, 0.5043], ["O", "2i", 0.298, 0.807, 0.971], ["O", "2i", 0.312, 0.4639, 0.5408], ["O", "2i", 0.3893, 0.1968, 0.2637], ["O", "2i", 0.4133, 0.8473, 0.3765], ["O", "2i", 0.4418, 0.4625, 0.8144]], "relaxed_in": "r²SCAN", "starting_structure": "a measured one from the Crystallography Open Database"}, "values": {"mean_charges_e": {"K": 0.88, "In": 2.09, "I": 2.7, "O": -1.16}, "charges_of_unlike_sites_e": {"O1": -1.15, "O2": -1.2, "O3": -1.16, "O4": -1.19, "O5": -1.15, "O6": -1.2, "O7": -1.15, "O8": -1.15, "O9": -1.13}, "mean_basin_volumes_Å3": {"K": 19.5, "In": 11.8, "I": 16.4, "O": 16.5}}, "ground_state": {"method": "r²SCAN", "program": "our DFT code", "energy_above_hull_meV_per_atom": 0, "magnetic_order": "none"}, "run_times": {"this_property": ["Our DFT code, r²SCAN single point with Bader charges (28 atoms, 96 k-points): 24 s on 16 vCPUs (AMD EPYC)."]}}